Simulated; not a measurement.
{"formula": "LaTi2O5", "space_group": "Pmmn", "property": "altermagnetism and spin splitting", "method": {"name": "r²SCAN+U (U = 1.4 eV on Ti)", "program": "dft", "known_error": "Its classing of a given order agreed with a second analysis for all 137 antiferromagnets in our tests, so it is as sure as the calculated order and structure."}, "notes": ["These values belong to the calculated collinear order, which may well not be the real one, and another order would have others.", "The remaining notes are on the crystal's structure and ground state.", "r²SCAN+U can choose the wrong magnetic order, or give one to a crystal that really has none.", "A U can give moments to a compound with one d electron that really has none, as it does the metal SrVO₃, and VO₂, whose ions really pair."], "caution": "The crystal's structure or ground state is in some doubt; see the notes after the results.", "values": {"is_altermagnet": false}, "structure": {"origin_choice": 2, "cell": {"a": 3.753, "b": 11.694, "c": 4.918}, "sites": [["La", "2a", 0.25, 0.25, 0.1422], ["Ti", "4e", 0.25, 0.5931, 0.389], ["O", "2b", 0.25, 0.75, 0.5261], ["O", "4e", 0.25, 0.0783, 0.4719], ["O", "4e", 0.25, 0.6258, 0.0365]], "relaxed_in": "r²SCAN+U (U = 1.4 eV on Ti)", "starting_structure": "a calculated one from the Alexandria database"}, "ground_state": {"method": "r²SCAN+U", "program": "dft", "energy_above_hull_meV_per_atom": 78, "magnetic_order": "antiferromagnetic"}, "notes_on_the_results": {"notes": ["In the calculated order, spins are opposed in half of the Ti–Ti pairs at 3.07 Å and in none at 3.67 Å. The real crystal's pattern can be another.", "It isn't an altermagnet, since a translation takes one spin's atoms to the other's, which makes the two spins' bands the same at every k-point. Of the orders that were searched, the best altermagnet lies 35 meV per Ti higher. That compares the best order of each sort on the structure and k-points of the search's rougher runs, and so leaves out what each gains by relaxing.", "The remaining notes are on the crystal's structure and ground state.", "The crystal lies 78 meV per atom above another structure of this formula, one built by analogy with a form of LaMn₂O₅, in space group Pba2.", "The crystal comes out as a metal with its U, which suits insulators: a U favours moments, and an order of charges or orbitals that would open a gap can be missed."]}}